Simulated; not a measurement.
{"formula": "Ca3Rh2H", "space_group": "C2/c", "property": "plasma frequency and Fermi velocity", "method": {"name": "r²SCAN", "program": "The DFT code and BoltzTraP2 26.3.1", "known_error": "In our tests on 28 metals, its plasma frequencies missed the measured ones by 13% in the median and were mostly too high, most of all in the magnets Fe and FeSn, at 1.7 and 2.6 times the measured."}, "notes": ["BoltzTraP2 interpolated the bands from 647 irreducible k-points. The sums over the Fermi surface are at 300 K, without spin–orbit coupling. The plasma frequency is Drude's, unscreened. All electrons are taken to have one mean free path λ, which isn't calculated. Correlations that make electrons heavier are left out."], "structure": {"cell": {"a": 8.955, "b": 7.855, "c": 6.99, "beta": 103.92}, "sites": [["Ca", "4e", 0, 0.1009, 0.25], ["Ca", "8f", 0.1671, 0.4334, 0.9659], ["Rh", "8f", 0.1496, 0.2334, 0.6202], ["H", "4e", 0, 0.7842, 0.25]], "relaxed_in": "r²SCAN", "starting_structure": "a calculated one from the Alexandria database"}, "values": {"plasma_frequency_eV": 2.37, "rms_fermi_velocity_1e5_m_per_s": 4.45, "resistivity_times_mean_free_path_1e-16_ohm_m2": 40.6, "lowest_plasma_frequency_eV": 1.69, "highest_plasma_frequency_eV": 2.97, "resistivity_times_mean_free_path_along_best_axis_1e-16_ohm_m2": 24.8, "resistivity_times_mean_free_path_along_worst_axis_1e-16_ohm_m2": 77.8}, "ground_state": {"method": "r²SCAN", "program": "dft", "energy_above_hull_meV_per_atom": 1, "magnetic_order": "none"}, "notes_on_the_results": {"notes": ["The plasma frequency is 2.97 eV at 3° from the normal to the bc plane, 2.28 along b and 1.69 at 3° from c, with a root mean square of 2.37. On their own k-mesh, these sums have 0.22 states per eV and atom at the Fermi level.", "The resistivity times λ is 24.8 × 10⁻¹⁶ Ω m² at 4° from the normal to the bc plane, 48.2 along b and 77.8 at 4° from c, with a harmonic mean of 40.6."]}, "run_times": {"this_property": ["r²SCAN single point with band energies, 5 runs (12 atoms, 180 k-points): from 9 s (bands at 93 k-points) to 43 s (bands at 647 k-points) on 16 vCPUs, summing to 2.2 min.", "BoltzTraP2, band interpolation and Boltzmann transport, 3 runs (12 atoms, 5 bands): from 2 s (93 irreducible k-points) to 4 s (647 irreducible k-points) on 4 vCPUs (AMD EPYC), summing to 10 s.", "Together these used 36 vCPU-minutes."]}}